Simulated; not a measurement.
{"material": "Ru(0001) on Ni₂B(112) (CuAl₂ structure)", "family": "metal films on borides", "design": {"metal": "Ru(0001)", "substrate": "Ni2B(112)"}, "interface": "Ru(0001) on Ni₂B(112) (CuAl₂ structure)", "metal_structure": "hcp", "model": "A clean film on a clean face, at 0 K. It is strained to a common cell with at least six of its atoms to a layer, and never to a smaller one or a multiple of that, even where the two lattices match, so it usually meets the face at many different sites. The work of adhesion is the work to part them, or twice the metal's surface energy if that is less. The contact angle follows from it by the Young–Dupré equation.", "method": "r²SCAN+rVV10 with PAW at 450 eV, in the DFT code. The learned potential PET-MAD searched for the face's reconstruction and the film's placing, and DFT relaxed the lowest that it found, with the ceramic's lower half held and the film's outer layers rigid. There is no dipole correction. Each material's crystal and surface energy, and an insulator's band edges, were calculated once beforehand, and aren't among this design's timed runs.", "check_against_measurements": {"summary": "The work of adhesion was compared with published wetting, mostly read at second hand (Samsonov 1973, Passerone 2006 and 2007, and others). Nearly all is of liquid drops, whose works were divided by 0.78, the median ratio of the liquids' measured tensions to the calculated surface energies. On 18 pairs, changes were 1.21 J/m² off, against 1.36 for predicting none. All 18 were calculated to wet fully, though 13 were measured at over 90°, perhaps on oxidised faces. Each value is then twice the metal's surface energy, whatever the substrate. With one disputed pair, Cu on TiB₂, the method is no better than predicting no change. The height is unchecked. Those pairs are all on TiB₂, ZrB₂ and HfB₂, so the other borides are unchecked, as are films of Sb, Bi and compounds.", "properties": {"work of adhesion": {"bar": "missed, with an error in a change of 1.21 J/m² where at most 0.45 was allowed, and 55% of signs right where 80% were needed", "least_change_taken_as_resolved": "1.3 J/m²"}}}, "work_of_adhesion_J_per_m2": 4.8, "work_to_part_J_per_m2": 4.8, "work_to_part_before_sides_relax_J_per_m2": 5.47, "work_to_part_by_PET_MAD_J_per_m2": 3.85, "given_back_as_sides_relax_J_per_m2": {"film": 0.35, "ceramic": 0.32}, "contact_angle_degrees": 61, "metal_surface_energy_J_per_m2": 3.24, "ceramic_surface_energy_mean_of_both_faces_J_per_m2": 2.88, "first_layer_above_highest_ceramic_atom_angstrom": 1.76, "first_layer_to_nearest_ceramic_atom": {"Ru–Ni": {"least_angstrom": 2.33, "mean_angstrom": 2.5, "film_atoms": 9, "film_atoms_near_the_least": 8, "near_means_within_angstrom": 0.35}, "Ru–B": {"least_angstrom": 2.17, "mean_angstrom": 2.49, "film_atoms": 9, "film_atoms_near_the_least": 5, "near_means_within_angstrom": 0.35}}, "in_the_top_angstrom_of_a_cell_of_the_bare_face": "3 Ni and 2 B", "area_angstrom2": 56.5, "film_principal_strains": [0.0048, -0.0067], "angle_as_laid_between_film_shortest_in_plane_bond_and_face_shortest_repeat_degrees": 0.0, "k_mesh": [4, 4, 1], "crystals": ["Ni₂B is indexed in I4/mcm, with a = 4.919 Å, c = 4.199 Å, as DFT relaxed it. It started from the Crystallography Open Database's entry 1511265, which PET-MAD relaxed first."], "structure_relaxed_by_PET_MAD": {"cell_angstrom": [[-6.957, 4.063, 0.0], [-6.957, -4.063, 0.0], [0.0, 0.0, 27.245]], "elements": ["Ni", "Ni", "Ni", "Ni", "B", "B", "Ni", "Ni", "B", "B", "Ni", "Ni", "Ni", "Ni", "Ni", "Ni", "Ni", "Ni", "B", "B", "B", "B", "Ni", "Ni", "Ni", "Ni", "Ni", "Ni", "Ni", "Ni", "B", "B", "B", "B", "Ni", "Ni", "Ni", "Ni", "Ni", "Ni", "Ni", "Ni", "B", "B", "B", "B", "Ni", "Ni", "Ni", "Ni", "Ni", "Ni", "B", "B", "Ni", "Ni", "B", "B", "Ni", "Ni", "Ru", "Ru", "Ru", "Ru", "Ru", "Ru", "Ru", "Ru", "Ru", "Ru", "Ru", "Ru", "Ru", "Ru", "Ru", "Ru", "Ru", "Ru", "Ru", "Ru", "Ru", "Ru", "Ru", "Ru", "Ru", "Ru", "Ru", "Ru", "Ru", "Ru", "Ru", "Ru", "Ru", "Ru", "Ru", "Ru"], "positions_angstrom": [[-1.74, 0.686, 5.5], [-8.696, 0.686, 5.5], [-10.957, -0.437, 6.013], [-4.0, -0.437, 6.013], [-3.392, 1.641, 6.047], [-10.349, 1.641, 6.047], [-6.436, 3.626, 6.013], [-6.436, -0.437, 6.013], [-7.044, -2.422, 6.047], [-7.044, 1.641, 6.047], [-8.696, -1.335, 6.594], [-8.696, 2.728, 6.594], [-5.218, 1.639, 6.922], [-5.218, -2.424, 6.922], [-7.523, -3.39, 7.808], [-7.523, 0.673, 7.808], [-2.913, 0.673, 7.808], [-9.87, 0.673, 7.808], [-6.936, -1.365, 7.744], [-6.936, 2.698, 7.744], [-10.457, -1.364, 7.745], [-3.5, -1.364, 7.745], [-12.174, -0.339, 8.351], [-5.218, -0.339, 8.351], [-8.696, -1.292, 8.962], [-8.696, 2.77, 8.962], [-4.044, 1.766, 9.569], [-4.044, -2.297, 9.569], [-6.39, 1.766, 9.569], [-6.39, -2.297, 9.569], [-10.435, -0.265, 9.569], [-3.478, -0.265, 9.569], [-6.956, -0.265, 9.569], [-6.956, 3.798, 9.569], [-1.746, 0.762, 10.173], [-8.683, 0.764, 10.173], [-12.175, -0.17, 10.788], [-5.216, -0.172, 10.8], [-7.475, -1.192, 11.381], [-7.513, 2.856, 11.339], [-9.875, -1.208, 11.33], [-2.959, -1.191, 11.389], [-6.925, -3.208, 11.376], [-6.938, 0.846, 11.443], [-3.497, 0.843, 11.437], [-10.462, 0.847, 11.358], [-5.214, 1.893, 12.136], [-5.203, -2.145, 12.194], [-1.686, 0.884, 12.525], [-8.755, 0.896, 12.522], [-10.991, -0.089, 13.134], [-3.975, -0.045, 13.298], [-3.476, 1.952, 13.178], [-10.423, 1.902, 13.518], [-13.356, -0.089, 13.145], [-6.445, -0.064, 13.28], [-6.965, -2.149, 13.431], [-6.95, 1.934, 13.181], [-8.747, -1.117, 13.507], [-8.627, 2.939, 13.535], [-14.445, 2.941, 15.488], [-12.187, 4.339, 15.463], [-16.858, 1.557, 15.278], [-12.203, 1.635, 14.858], [-9.949, 2.956, 15.479], [-14.537, 0.277, 15.344], [-16.802, 4.328, 15.348], [-14.471, 5.602, 15.287], [-19.151, 2.947, 15.293], [-15.263, 1.591, 17.483], [-12.897, 2.94, 17.5], [-10.623, 4.333, 17.523], [-12.923, 0.266, 17.394], [-10.641, 1.58, 17.486], [-8.292, 2.955, 17.458], [-17.582, 2.958, 17.405], [-15.257, 4.323, 17.489], [-12.958, 5.696, 17.46], [-14.485, 2.96, 19.617], [-12.166, 4.314, 19.617], [-16.804, 1.606, 19.617], [-12.166, 1.606, 19.617], [-9.847, 2.96, 19.617], [-14.485, 0.251, 19.617], [-16.804, 4.314, 19.617], [-14.485, 5.668, 19.617], [-19.123, 2.96, 19.617], [-15.258, 1.606, 21.745], [-12.939, 2.96, 21.745], [-10.62, 4.314, 21.745], [-12.939, 0.251, 21.745], [-10.62, 1.606, 21.745], [-8.301, 2.96, 21.745], [-17.577, 2.96, 21.745], [-15.258, 4.314, 21.745], [-12.939, 5.668, 21.745]]}, "structure_relaxed_by_DFT": {"cell_angstrom": [[-6.957, 4.063, 0.0], [-6.957, -4.063, 0.0], [0.0, 0.0, 27.245]], "elements": ["Ni", "Ni", "Ni", "Ni", "B", "B", "Ni", "Ni", "B", "B", "Ni", "Ni", "Ni", "Ni", "Ni", "Ni", "Ni", "Ni", "B", "B", "B", "B", "Ni", "Ni", "Ni", "Ni", "Ni", "Ni", "Ni", "Ni", "B", "B", "B", "B", "Ni", "Ni", "Ni", "Ni", "Ni", "Ni", "Ni", "Ni", "B", "B", "B", "B", "Ni", "Ni", "Ni", "Ni", "Ni", "Ni", "B", "B", "Ni", "Ni", "B", "B", "Ni", "Ni", "Ru", "Ru", "Ru", "Ru", "Ru", "Ru", "Ru", "Ru", "Ru", "Ru", "Ru", "Ru", "Ru", "Ru", "Ru", "Ru", "Ru", "Ru", "Ru", "Ru", "Ru", "Ru", "Ru", "Ru", "Ru", "Ru", "Ru", "Ru", "Ru", "Ru", "Ru", "Ru", "Ru", "Ru", "Ru", "Ru"], "positions_angstrom": [[-1.74, 0.686, 5.5], [-8.696, 0.686, 5.5], [-10.957, -0.437, 6.013], [-4.0, -0.437, 6.013], [-3.392, 1.641, 6.047], [-10.349, 1.641, 6.047], [-6.436, 3.626, 6.013], [-6.436, -0.437, 6.013], [-7.044, -2.422, 6.047], [-7.044, 1.641, 6.047], [-8.696, -1.335, 6.594], [-8.696, 2.728, 6.594], [-5.218, 1.639, 6.922], [-5.218, -2.424, 6.922], [-7.523, -3.39, 7.808], [-7.523, 0.673, 7.808], [-2.913, 0.673, 7.808], [-9.87, 0.673, 7.808], [-6.936, -1.365, 7.744], [-6.936, 2.698, 7.744], [-10.457, -1.364, 7.745], [-3.5, -1.364, 7.745], [-12.174, -0.339, 8.351], [-5.218, -0.339, 8.351], [-8.696, -1.292, 8.962], [-8.696, 2.77, 8.962], [-4.044, 1.766, 9.569], [-4.044, -2.297, 9.569], [-6.39, 1.766, 9.569], [-6.39, -2.297, 9.569], [-10.435, -0.265, 9.569], [-3.478, -0.265, 9.569], [-6.956, -0.265, 9.569], [-6.956, 3.798, 9.569], [-1.744, 0.764, 10.169], [-8.692, 0.765, 10.176], [-12.177, -0.163, 10.775], [-5.218, -0.186, 10.787], [-7.496, -1.197, 11.351], [-7.513, 2.849, 11.324], [-9.886, -1.212, 11.316], [-2.943, -1.198, 11.368], [-6.943, -3.208, 11.349], [-6.944, 0.836, 11.376], [-3.492, 0.832, 11.373], [-10.452, 0.856, 11.348], [-5.214, 1.887, 12.105], [-5.217, -2.117, 12.203], [-1.712, 0.892, 12.512], [-8.73, 0.907, 12.528], [-10.997, -0.056, 13.092], [-3.974, -0.052, 13.224], [-3.526, 1.98, 13.187], [-10.432, 1.922, 13.415], [-13.356, -0.062, 13.101], [-6.461, -0.059, 13.21], [-6.969, -2.147, 13.399], [-6.901, 1.97, 13.185], [-8.77, -1.12, 13.442], [-8.606, 2.949, 13.489], [-14.446, 2.923, 15.389], [-12.186, 4.292, 15.369], [-16.828, 1.5, 15.21], [-12.196, 1.578, 14.881], [-9.951, 2.914, 15.386], [-14.519, 0.251, 15.298], [-16.796, 4.285, 15.29], [-14.483, 5.566, 15.221], [-19.133, 2.903, 15.196], [-15.248, 1.569, 17.407], [-12.905, 2.912, 17.402], [-10.63, 4.291, 17.429], [-12.923, 0.212, 17.324], [-10.642, 1.544, 17.39], [-8.306, 2.931, 17.383], [-17.579, 2.927, 17.336], [-15.248, 4.281, 17.416], [-12.947, 5.657, 17.355], [-14.488, 2.931, 19.494], [-12.17, 4.286, 19.494], [-16.807, 1.577, 19.494], [-12.17, 1.577, 19.494], [-9.851, 2.931, 19.494], [-14.488, 0.223, 19.494], [-16.807, 4.286, 19.494], [-14.488, 5.64, 19.494], [-19.126, 2.931, 19.494], [-15.261, 1.577, 21.622], [-12.942, 2.931, 21.622], [-10.624, 4.286, 21.622], [-12.942, 0.223, 21.622], [-10.624, 1.577, 21.622], [-8.305, 2.931, 21.622], [-17.58, 2.931, 21.622], [-15.261, 4.286, 21.622], [-12.942, 5.64, 21.622]]}, "run_times": ["search of a film's placings with PET-MAD (96 atoms): 65 s on 16 vCPUs (AMD EPYC).", "r²SCAN+rVV10 relaxation of a slab, 5 runs (36 to 96 atoms): 113 to 275 s each on 16 vCPUs (Intel Xeon)."]}